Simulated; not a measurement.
{"formula": "ErV2Al20", "space_group": "Fd-3m", "property": "Bader charges", "method": {"name": "r²SCAN, with Bader's analysis of the density", "program": "our DFT code", "known_error": "In our tests on ten compounds of lanthanides with 4f in the core, our DFT code's charge on the lanthanide was 0.03 to 0.08 e higher than VASP's, and no other element's differed by more."}, "notes": ["A Bader charge is not an oxidation state: in a salt it's usually smaller, and in an alloy it also counts how the atoms share the space.", "Our own script averages the atoms' charges, and gives any maximum of the density on a bond between two like atoms of a non-metal or metalloid to those atoms.", "Electrons between the atoms, as in an electride, count as an atom's unless the density has a maximum there.", "The remaining notes are on the crystal's structure and ground state.", "Er is calculated as trivalent, with its 4f electrons held in the core, so their moment and levels are left out. Its PAW file is pslibrary's, regenerated with an added f projector that was set by agreement with VASP."], "values": {"mean_charges_e": {"Er": 1.39, "V": -0.43, "Al": -0.03}, "mean_basin_volumes_Å3": {"Er": 16.3, "V": 15.1, "Al": 16.2}}, "structure": {"origin_choice": 2, "cell": {"a": 14.377}, "sites": [["Er", "8a", 0.125, 0.125, 0.125], ["V", "16d", 0.5, 0.5, 0.5], ["Al", "16c", 0, 0, 0], ["Al", "48f", 0.4867, 0.125, 0.125], ["Al", "96g", 0.059, 0.059, 0.3253]], "relaxed_in": "r²SCAN", "starting_structure": "a measured one from the Crystallography Open Database"}, "ground_state": {"method": "r²SCAN", "program": "our DFT code", "energy_above_hull_meV_per_atom": 0, "magnetic_order_without_4f_moments": "none"}, "run_times": {"this_property": ["Our DFT code, r²SCAN single point with Bader charges (46 atoms, 5×5×5 k-mesh): 1.8 min on 16 vCPUs (AMD EPYC)."]}}